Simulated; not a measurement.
{"formula": "Lu2Co2Al", "space_group": "Immm", "property": "magnetic ground state among collinear orders", "method": {"name": "r²SCAN", "program": "dft", "known_error": "On metals of V to Ni other than oxides and halides in our tests, it told rightly whether a magnet has a net moment or is an antiferromagnet in 82 of 96, made strong magnets' net moments 14% too large on average, and gave moments to 13 of 22 that have no magnetic order. Its competing phases and elements may have used any of our builds. Put on one zero, their energies agreed within 0.13 meV per atom in nine of ten, but about one magnetic run in fifty ended in another state."}, "notes": ["The moments are spins alone, and a site's is that within a sphere whose radius is about 0.4 of its atom's shortest bond.", "Plain r²SCAN's moments in the antiferromagnetic metals that we tested were about right where the measured ones are large, but 1 to 2 μB too high where those are about 2 μB or less. Plain r²SCAN also gives moments, small or large, to many metals that have no magnetic order."], "caution": "Some of these results are doubtful; see the notes after them.", "values": {"magnetic_order": "antiferromagnetic", "kind_of_order_is_decided_in_this_method": true, "net_moment_μB_per_formula_unit": 0.0, "site_moments_μB": {"Co": [1.04, -1.04]}, "list_of_orders": [{"order": "the ground state's order (spins opposed in all of the Co–Co pairs at 2.99 Å, all at 4.07 Å and half at 4.53 Å)", "energy_meV_per_magnetic_atom": -11.2}, {"order": "spins opposed in none of the Co–Co pairs at 2.99 Å, none at 4.07 Å and all at 4.53 Å (0.8 μB on Co)", "energy_meV_per_magnetic_atom": -7.8}, {"order": "spins opposed in all of the Co–Co pairs at 2.99 Å, none at 4.07 Å and half at 4.53 Å (0.8 μB on Co)", "energy_meV_per_magnetic_atom": -7.5}, {"order": "parallel spins (0.8 μB on Co)", "energy_meV_per_magnetic_atom": 0}]}, "structure": {"cell": {"a": 4.05, "b": 5.265, "c": 8.191}, "sites": [["Lu", "4i", 0, 0, 0.2941], ["Co", "4g", 0, 0.285, 0], ["Al", "2b", 0, 0.5, 0.5]], "relaxed_in": "r²SCAN", "starting_structure": "a calculated one, made by putting other elements into a structure from the Materials Project or the Crystallography Open Database and relaxing it with the learned potential PET-OMat"}, "ground_state": {"method": "r²SCAN", "program": "dft", "energy_above_hull_meV_per_atom": 0}, "notes_on_the_results": {"notes": ["By their coarse meshes of k-points, the list's energies can be several meV off.", "Spins are parallel out to 2.26 Å, and opposed in all of the Co–Co pairs at 3.00 Å and in all at 4.05 Å. The spins form (110) layers 1.4 to 1.8 Å apart, two up and two down.", "This is the lowest state found from 11 collinear starts. The list's distances and energies, per Co, are from rougher runs with fewer k-points, on the structure relaxed from parallel spins. With the two compared states relaxed and with the full k-points, this state lies 14.3 meV per Co below parallel spins. The list leaves out further states, from +17.6 up."]}}